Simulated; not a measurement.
{"formula": "C7H5N3O6", "space_group": "P-1", "property": "refractive index and optical absorption", "method": {"name": "r²SCAN+rVV10 by independent particles, moved to HSE06's gap, without excitons, local fields, phonons or spin–orbit coupling", "program": "dft", "known_error": "In our tests on three crystals of molecules or rare-gas atoms the refractive index was 6 to 9% too high, partly because their relaxed cells are denser than the measured ones."}, "notes": ["Local fields, which are strong in a molecule or a molecular ion, would lower the index most along its bonds, and can halve the birefringence, though they hardly changed a carbonate's.", "The onsets rest on HSE06's gap, which is too narrow in such crystals, and leave out excitons, which lower a real edge and so take back much of that error, or reverse it. In our two tests, that gap lay 0.3 and 0.4 eV above the measured edge of absorption.", "Coordinates of k are in the reciprocal axes of the conventional cell.", "The remaining notes are on the crystal's structure and ground state.", "In a crystal of molecules, the gap in r²SCAN+rVV10 was typically 35 to 45% narrower than by G₀W₀ in our tests."], "structure": {"cell": {"a": 7.724, "b": 8.078, "c": 8.551, "alpha": 82.75, "beta": 63.09, "gamma": 62.12}, "sites": [["C", "2i", 0.0408, 0.2582, 0.2056], ["C", "2i", 0.0265, 0.2552, 0.9265], ["C", "2i", 0.0716, 0.7248, 0.8906], ["C", "2i", 0.0536, 0.7406, 0.5989], ["C", "2i", 0.2566, 0.2289, 0.1081], ["C", "2i", 0.2417, 0.2251, 0.8348], ["C", "2i", 0.3562, 0.2143, 0.9257], ["H", "2i", -0.0784, 0.8303, 0.5639], ["H", "2i", 0.1322, 0.5986, 0.5345], ["H", "2i", 0.1763, 0.7899, 0.5465], ["H", "2i", 0.3469, 0.2181, 0.1788], ["H", "2i", 0.5219, 0.1959, 0.8515], ["O", "2i", 0.0368, 0.8897, 0.2419], ["O", "2i", 0.2606, 0.5944, 0.1451], ["O", "2i", 0.2318, 0.2837, 0.5686], ["O", "2i", 0.3435, 0.8009, 0.8402], ["O", "2i", 0.4257, 0.5625, 0.6796], ["O", "2i", 0.4509, 0.8765, 0.4314], ["N", "2i", 0.0994, 0.742, 0.1631], ["N", "2i", 0.2989, 0.6934, 0.7958], ["N", "2i", 0.349, 0.2094, 0.6427]], "relaxed_in": "r²SCAN+rVV10", "starting_structure": "a measured one from the Crystallography Open Database"}, "values": {"refractive_index_at_long_wavelengths": 1.84, "electronic_permittivity": 3.38, "refractive_index_at_589_nm": 1.91, "refractive_index_at_589_nm_by_polarisation": {"at 20° from b": 1.68, "at 23° from a": 1.97, "at 51° from c": 2.05}, "birefringence_at_long_wavelengths": 0.309, "birefringence_at_589_nm": 0.362, "abbe_number": 16, "onset_of_direct_absorption_at_1_per_μm_eV": 3.9, "onset_above_band_gap_eV": 0.04, "onset_of_direct_absorption_at_10_per_μm_eV": 3.98, "direct_absorption_at_589_nm_per_μm": 0, "efficiency_of_an_ideal_solar_cell_0.5_μm_thick_by_direct_absorption_percent": 0.1}, "ground_state": {"method": "r²SCAN+rVV10", "program": "dft", "energy_above_hull_meV_per_atom": 670, "magnetic_order": "none"}, "notes_on_the_results": {"notes": ["Every transition is moved up by 0.93 eV, which makes the least direct gap 3.90 eV, as in HSE06. The band gap in HSE06 is 3.86 eV, and without phonons nothing is absorbed between the two.", "The transition across r²SCAN+rVV10's least direct gap, at a point near k = (0.32, 0.38, −0.01), is weak: its Kane energy 2|p|²/m is 0.14 eV, as a mean over polarisations. The first transition at that point whose mean Kane energy is 1 eV or more lies 2.08 eV higher. But absorption is strong just above that gap, so the transition across the least direct gap doesn't describe the edge.", "Some polarisation reaches 1 per μm at 3.90 eV, and at 3.99 eV all of them do, a spread of 0.09 eV. The first polarisation lies at 29° from a and the last at 21° from b, 84° apart.", "Up to 11 eV, the mean ε₂, smoothed by 0.1 eV, has peaks of 3.9 at 4.3 eV, 4.5 at 5.9 eV, 1.5 at 7.7 eV and 1.1 at 9.7 eV.", "The remaining notes are on the crystal's structure and ground state.", "Its volume ends 9% smaller than in the measured structure from which it began. The calculation leaves out thermal and zero-point expansion."]}, "run_times": {"this_property": ["HSE06 single point with band energies (42 atoms, 3×3×3 k-mesh, bands at 10 k-points): 86 s on 16 vCPUs (Intel Xeon).", "r²SCAN+rVV10 single point with independent-particle optics (42 atoms, 48 k-points, 186 bands, k·p interpolation between the k-points): 36 s on 16 vCPUs (AMD EPYC).", "r²SCAN+rVV10 single point with independent-particle optics (42 atoms, 48 k-points, 1 k-point for the optics, 59 empty bands): 26 s on 16 vCPUs (AMD EPYC).", "Together these used 39 vCPU-minutes."]}}